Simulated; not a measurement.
{"title": "HF replacing CF₃ on (*O)₃Si(CF₃), with H₂O as the proton's relay, on α-cristobalite SiO₂(101) with 4.9 single silanols per nm²", "sort": "exchange of an end group", "process": "chemical etching, by neutral molecules or atoms in a vacuum, with no ions, light or solvent", "equation": "(*O)₃Si(CF₃) + HF(g) + H₂O(g) → (*O)₃SiF + CHF₃(g) + H₂O(g)", "notation": "A star marks an atom that is bound to the rest of the solid, a dot a dangling bond, and (g) one molecule or atom in the gas.", "surface": "α-cristobalite SiO₂(101) with 4.9 single silanols per nm². On the reacting Si atom, CF₃ took the place of OH.", "molecules": ["HF, hydrogen fluoride", "H₂O, water"], "series": [{"series": "A molecule breaks one of a surface atom's bonds (the etchant: HF; the surface: α-cristobalite SiO₂(101) with 4.9 single silanols per nm²; the site: 1; the bond: to CF₃; the atom's end groups: (CF₃); the atom's bonds to the solid: 3)", "what_changes": "the proton's relay", "here": "H₂O"}, {"series": "A molecule breaks one of a surface atom's bonds (the etchant: HF; the proton's relay: H₂O; the surface: α-cristobalite SiO₂(101) with 4.9 single silanols per nm²; the site: 1; the atom's bonds to the solid: 3; the kind of bond: an end group's)", "what_changes": "the atom's end groups", "here": "(CF₃), bond to CF₃"}, {"series": "A molecule breaks one of a surface atom's bonds (the etchant: HF; the proton's relay: H₂O; the atom's end groups: (CF₃); the atom's bonds to the solid: 3; the kind of bond: an end group's)", "what_changes": "the surface and its site", "here": "α-cristobalite SiO₂(101) with 4.9 single silanols per nm²; site 1; (*O)₃Si(CF₃); bond to CF₃"}], "method": {"slab": "The slab was cut from the bulk crystal, with two sheets of tetrahedra. Its lowest layers are held at the bulk's places, and their cut bonds are capped with H. Its top was annealed with the learned potential PET-MAD-S 1.6, and r²SCAN+rVV10 then chose among several forms. For this record DFT relaxed all but the 40 held atoms of the slab's 114 (Si₃₂CH₁₅O₆₃F₃), in a periodic cell of 12.86 by 12.86 Å at 99° (1.63 nm²) that is 22.5 Å high. The cell's sides and the held atoms' places were set beforehand, with our DFT code, another plane-wave PAW code.", "dft": "Plane-wave PAW DFT in VASP 6.6.1, with a cutoff of 500 eV, the Γ point alone, Gaussian smearing of 0.01 eV and a dipole correction. Each gas is one molecule in a box, at the same cutoff. The PAW datasets are VASP's C_GW_new, F_GW_new, H_GW, O_GW_new and Si, whose projectors are applied in real space on slabs. Structures were converged on r²SCAN+rVV10's own forces, to 0.03 eV/Å unless a doubt says otherwise, by our optimiser, in which a learned potential only chooses the next point. Each energy is then a single point from a fresh start, with its total moment held at a whole number. Where a closed shell on a slab had orbitals that polarise easily, or a narrow gap, a start with opposed moments was tried too, and a triplet if that won, if the gap was narrow or, in r²SCAN+rVV10, if one atom had filled and empty levels close together. A molecule with a small gap was tried at other total moments. Other methods began from r²SCAN+rVV10's moments, and on a slab kept an open shell's total. The lowest state is given, and that search can miss a lower one. The values in HSE06-D3(BJ), rev-vdW-DF2 and RPBE are such single points on r²SCAN+rVV10's structures, and not those methods' own minima or saddles. RPBE has no dispersion term, so can put a state that dispersion binds, as it does a large adsorbed molecule, far too high. Short launches in RPBE start each run, seed its spins, and print the charges of r²SCAN+rVV10's orbitals, which they then hold still. Their energies and forces, of which VASP can warn, aren't used. HSE06's exact exchange is on VASP's coarser grid (PRECFOCK = Fast), which by an estimate puts about 1% of such cases off by 0.02 to 0.05 eV, or over 10% of a small value.", "search": "Paths were searched with the potential PET-MAD (PET-MAD-S 1.6, learned from r²SCAN without spin), with D3(BJ) added. From 1 choice of reacting atoms it relaxed 240 poses with the bonds half made, tried to climb from 48 of them to saddles, and drove the bonds from 78 other starts, and found 0 paths. A path, or another reaction altogether, may exist. Beside those counts, a second search from 40 new starts, with another learned potential, offered DFT no further path. The lowest product was also sought by a second search, from new starts.", "zero_point_terms": "They are harmonic, from the vibrations of 13 atoms at and around the reacting bonds, with all the others held. DFT's are from central differences of 0.03 Å, which soften the turning of an X–H, so that a free H₂'s or HF's reads up to about 200i cm⁻¹. "}, "known_errors": ["Where 17 saddles from the same search were set against experiments, mostly for small molecules on silicon and metals, r²SCAN+rVV10's energy from the gas was off by 0.38 eV on average (70% of their mean size), and too low in 16. Against seven measured activation energies of eliminations from silanes, halodisilanes and germanes in the gas, r²SCAN+rVV10 with zero-point terms was off by 0.18 eV on average (8%), and missed our mark on the changes between like reactions (0.28 eV off, or about 100% of their mean size). On those molecules ωB97M-V (7%) and CCSD(T) (5%) met our marks. The highest step of one atom's removal didn't predict the measured activation energies of eight whole etches of Si and SiO₂, and missed our mark. Three of those, all by halogens or their atoms, had a stage for which no path to a stable product was found, and the other five were off by 0.8 eV on average (about 80%). These checks, and any counts of repeated searches, are from calculations in our DFT code, another code. The quickest 26 of 28 steps that were searched afresh in both codes had the same sort of outcome, though in one a search found only a part of the path. Their r²SCAN+rVV10 barriers and other energies differed by a mean 0.018 eV (under 2%), and by at most 0.05 eV but for two reaction energies (0.13 and 0.28 eV), whose searches probably found different products. The other 2 weren't compared.", "In a random 44 steps with a whole barrier, a harder search from another seed moved that by a mean 0.04 eV (3%), and lowered no highest saddle by over 0.05 eV, but in two it found only a barrier 0.3 or 0.5 eV (5 or 48%) higher. Of eight with a partial or stray path, it lowered one by 1.05 eV (75% of those barriers' mean). Of 11 with no barrier, it gave a saddle in one. ", "Energies are electronic ones, extrapolated to no smearing, with no zero-point, thermal or entropy terms and no spin–orbit coupling. They hold for this slab and coverage, and the slab's size wasn't varied for this case."], "reacting_bonds": {"mechanism_searched": "The reacting Si atom gains F, and the C atom from which it parts gains H. The proton goes by way of H₂O, which takes it and gives up one of its own.", "where_the_product's_search_began": "by a relay", "bonds_to_form": ["Si81–F115", "O117–H116", "C111–H118"], "bonds_to_break": ["F115–H116", "O117–H118", "Si81–C111"]}, "outcome": "No path for this step was found, so the barrier is unknown. The search ended thus: “The search with the potential found no path.” The product is the lowest that a separate search with the potential found, relaxed by DFT.", "values": [{"quantity": "barrier", "definition": "No path was found.", "eV": null}, {"quantity": "reaction energy", "definition": "The energy of the products apart less that of the reactants apart. It's negative where the step releases energy.", "eV": {"r²SCAN+rVV10": -1.81, "HSE06-D3(BJ)": -1.8, "rev-vdW-DF2": -1.69, "RPBE": -1.95}, "agreement": "The slab's 3 methods with dispersion agree on the sign, and span 0.12 eV, or 7% of r²SCAN+rVV10's value. RPBE, without dispersion, has the same sign as r²SCAN+rVV10.", "zero_point_term_to_add_eV": {"r²SCAN+rVV10": 0.13}}], "states": {"about": "All of these are r²SCAN+rVV10's, unless a key names another method. An atom's number is its place in the cell, and a bonded neighbour is any atom within about 1.3 times the sum of the covalent radii, which at a saddle can be a mere contact. Stiff vibrations are the harmonic ones above 1300 cm⁻¹, of the atoms around the reacting bonds alone. A slab's gap and edges are those of the whole thin slab at its k-points, surface states and underside included, so they aren't the material's own. Where a molecule has no bound empty level, its LUMO is a state of its box. The dipole is the whole cell's, and is positive where its positive end is on top. Bader's charges are from VASP's smooth valence density, in basins that critic2 found, and in tests lay up to 0.23 e from those of our DFT code (about 6% of Si's, and 10% of H's). ", "in_order": [{"state": "the surface before the step", "is": "a minimum", "lengths_Å": {"Si81–C111": 1.92}, "bonded_neighbours_Å": {"Si81": "O85 1.61, O57 1.61, O78 1.61, C111 1.92", "C111": "F112 1.35, F113 1.35, F114 1.37, Si81 1.92"}, "bader_charges_e": {"Si81": 3.15, "C111": 1.25}, "gap_eV": {"r²SCAN+rVV10": 6.75, "HSE06-D3(BJ)": 7.87}, "band_edges_from_the_vacuum_eV": {"r²SCAN+rVV10": {"highest_filled": -8.4, "lowest_empty": -1.66}, "HSE06-D3(BJ)": {"highest_filled": -9.34, "lowest_empty": -1.47}}, "dipole_e_Å": -0.25}, {"state": "the first arriving gas", "is": "a molecule of HF", "lengths_Å": {"F115–H116": 0.92}, "stiff_vibrations_per_cm": [4055], "bonded_neighbours_Å": {"F115": "H116 0.92", "H116": "F115 0.92"}, "bader_charges_e": {"F115": -0.77, "H116": 0.77}, "homo_lumo_gap_eV": {"r²SCAN+rVV10": 9.72, "HSE06-D3(BJ)": 10.73}}, {"state": "the second arriving gas", "is": "a molecule of H₂O", "lengths_Å": {"O117–H118": 0.96}, "stiff_vibrations_per_cm": [1629, 3778, 3882], "bonded_neighbours_Å": {"O117": "H118 0.96, H119 0.96", "H118": "O117 0.96"}, "bader_charges_e": {"O117": -1.25, "H118": 0.62}, "homo_lumo_gap_eV": {"r²SCAN+rVV10": 7.19, "HSE06-D3(BJ)": 7.95}}, {"state": "the surface after the step", "is": "a minimum", "lengths_Å": {"Si81–F115": 1.58}, "bonded_neighbours_Å": {"Si81": "F115 1.58, O85 1.61, O57 1.61, O78 1.61", "F115": "Si81 1.58"}, "bader_charges_e": {"Si81": 3.26, "F115": -0.84}, "gap_eV": {"r²SCAN+rVV10": 6.68, "HSE06-D3(BJ)": 7.75}, "band_edges_from_the_vacuum_eV": {"r²SCAN+rVV10": {"highest_filled": -8.21, "lowest_empty": -1.53}, "HSE06-D3(BJ)": {"highest_filled": -9.15, "lowest_empty": -1.4}}, "dipole_e_Å": -0.07}, {"state": "the first leaving gas", "is": "a molecule of CHF₃", "lengths_Å": {"C111–H118": 1.09}, "stiff_vibrations_per_cm": [1366, 1367, 3103], "bonded_neighbours_Å": {"C111": "H118 1.09, F114 1.34, F113 1.34, F112 1.34", "H118": "C111 1.09"}, "bader_charges_e": {"C111": 1.89, "H118": 0.11}, "homo_lumo_gap_eV": {"r²SCAN+rVV10": 9.82, "HSE06-D3(BJ)": 10.62}}, {"state": "the second leaving gas", "is": "a molecule of H₂O", "lengths_Å": {"O117–H116": 0.96}, "stiff_vibrations_per_cm": [1633, 3777, 3881], "bonded_neighbours_Å": {"H116": "O117 0.96", "O117": "H116 0.96, H119 0.96"}, "bader_charges_e": {"H116": 0.61, "O117": -1.22}, "homo_lumo_gap_eV": {"r²SCAN+rVV10": 7.2, "HSE06-D3(BJ)": 7.96}}]}, "structures": {"about": "Positions in Å of the reacting groups and the atoms that hold them, with the vacuum along +z. The minima and saddles are r²SCAN+rVV10's. The slab is periodic in its plane, so two bonded atoms may be printed a cell apart.", "the surface before the step": "O57 5.27 11.10 11.71; O78 3.70 13.06 12.43; Si81 5.09 12.31 12.75; O85 6.33 13.33 12.81; C111 4.94 11.64 14.54; F112 6.05 11.00 14.96; F113 4.70 12.64 15.42; F114 3.91 10.75 14.68", "the surface after the step": "O57 5.27 11.16 11.66; O78 3.71 13.12 12.42; Si81 5.08 12.33 12.76; O85 6.33 13.34 12.83; F115 4.92 11.69 14.19"}, "run_times": ["relaxations with the learned potential PET-MAD and D3(BJ) (114 atoms): 111 s on 8 vCPUs (Intel Xeon).", "r²SCAN+rVV10 relaxation in VASP, with the learned potential PET-MAD choosing the steps (114 atoms): 599 s on 16 vCPUs (AMD EPYC).", "r²SCAN+rVV10 single point in VASP, after a rough start in RPBE, 21 runs (111 to 119 atoms): 195 to 480 s each on 32 vCPUs (AMD EPYC, Intel Xeon).", "search for the step's paths with the learned potential PET-MAD and D3(BJ), 2 runs (119 atoms): 15,917 to 16,546 s each on 16 vCPUs (AMD EPYC, Intel Xeon).", "starts for a second search with the learned potential PET-MAD and D3(BJ), 2 runs (119 atoms): 479 to 563 s each on 8 vCPUs (AMD EPYC).", "searches for saddles and their ends with a learned potential, and not DFT, 2 runs (119 atoms): 356 to 410 s each on one shared H100.", "single points on a second search's paths with the learned potential PET-MAD and D3(BJ) (119 atoms): 266 s on 4 vCPUs (AMD EPYC).", "r²SCAN+rVV10 relaxation in VASP, with the learned potential PET-MAD choosing the steps, 20 runs (111 to 119 atoms): 260 to 1,056 s each on 32 vCPUs (AMD EPYC, Intel Xeon).", "r²SCAN+rVV10 relaxation of a molecule in VASP, with the learned potential PET-MAD choosing the steps, 5 runs (2 to 5 atoms): 79 to 186 s each on 8 vCPUs (AMD EPYC, Intel Xeon).", "r²SCAN+rVV10 single point of a molecule in VASP, after a rough start in RPBE, 5 runs (2 to 5 atoms): 91 to 124 s each on 8 vCPUs (AMD EPYC).", "r²SCAN+rVV10 search for saddles and their ends in VASP, with the learned potential PET-MAD choosing the steps (119 atoms): 17,505 s on 32 vCPUs (Intel Xeon).", "search for the lowest product with the learned potential PET-MAD and D3(BJ), 2 runs (116 to 119 atoms): 247 to 431 s each on 16 vCPUs (AMD EPYC, Intel Xeon).", "first guesses at the step's saddles with the learned potential PET-MAD and D3(BJ) (116 atoms): 313 s on 16 vCPUs (Intel Xeon).", "relaxations with a learned potential, and not DFT (111 atoms): 20 s on one shared H100.", "checks of the proposed structures with the learned potential PET-MAD and D3(BJ) (116 atoms): 68 s on 8 vCPUs (AMD EPYC).", "rev-vdW-DF2 single point of a molecule in VASP, after a rough start in RPBE, 4 runs (2 to 5 atoms): 31 to 38 s each on 8 vCPUs (AMD EPYC, Intel Xeon).", "RPBE single point of a molecule in VASP, after a rough start in RPBE, 4 runs (2 to 5 atoms): 17 to 20 s each on 8 vCPUs (AMD EPYC, Intel Xeon).", "HSE06-D3(BJ) single point of a molecule in VASP, after a rough start in RPBE, 4 runs (2 to 5 atoms): 25 to 31 s each on 8 vCPUs (AMD EPYC, Intel Xeon).", "rev-vdW-DF2 single point in VASP, after a rough start in RPBE, 5 runs (111 to 119 atoms): 169 to 218 s each on 16 vCPUs (AMD EPYC, Intel Xeon).", "RPBE single point in VASP, after a rough start in RPBE, 5 runs (111 to 119 atoms): 144 to 194 s each on 16 vCPUs (AMD EPYC, Intel Xeon).", "HSE06-D3(BJ) single point in VASP, after a rough start in RPBE, 5 runs (111 to 119 atoms): 264 to 341 s each on 32 vCPUs (AMD EPYC).", "r²SCAN+rVV10 force constants by finite differences in VASP, 5 runs (111 to 119 atoms): 2,410 to 7,579 s each on 32 vCPUs (AMD EPYC).", "r²SCAN+rVV10 force constants by finite differences in VASP, 4 runs (2 to 5 atoms): 263 to 453 s each on 8 vCPUs (AMD EPYC, Intel Xeon)."]}